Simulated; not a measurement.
{"formula": "YSc4S4", "space_group": "C2/m", "property": "optical response and colour of a metal", "method": {"name": "r²SCAN", "program": "dft", "known_error": "In our tests on 21 metals, its reflectance near 633 nm missed the measured one by 4 percentage points in the median, but by 19 to 28 in copper, TiN and AuAl₂, and in an earlier test by 38 in VN."}, "notes": ["The spectrum is that of independent particles, without local fields or spin–orbit coupling. The free electrons' damping isn't calculated, but taken as 0.1 eV. The transitions between bands are smeared by 0.1 eV, and their lifetimes, which would smooth peaks and dips, are left out.", "A reflectance is a flat surface's at normal incidence, and the colour is that of its mirror reflection in daylight. They and ε are means over polarisations. The film is free-standing and has that mean ε, and the sunlight is AM1.5G. The sphere is far smaller than the wavelength, and a value for a range is a mean over photon energy.", "The lowest plasmon is taken as the first energy at which ε₁ rises through zero with an ε₂ under 2, or under 5 if that zero is sharp. The strongest peak of energy loss can lie far higher. Over 8 eV ε₁ often grazes zero, so the plasmon can be many eV wide, and another zero could have counted. Its energy hasn't been tested against measurement."], "values": {"unscreened_plasma_energy_of_free_electrons_eV": 3.04, "least_unscreened_plasma_energy_over_polarisations_eV": 2.6, "polarisation_of_plasmon_and_onset": "in the direction in which the crystal conducts best", "lowest_plasmon_eV": 18.35, "interband_onset_eV": null, "reflectance_percent": {"450 nm": 50, "550 nm": 62, "633 nm": 68, "650 nm": 69}, "permittivity_at_633_nm": {"ε1": -10, "ε2": 10}, "interband_ε2": {"0.5 eV": 53, "0.75 eV": 37, "1 eV": 35, "1.25 eV": 34, "1.5 eV": 22, "2 eV": 9.5, "3 eV": 3.7, "5 eV": 4.0}, "plasmonic_quality_−ε1/ε2_at_633_nm": 0.97, "colour_CIELAB": {"L*": 83, "a*": 0, "b*": 12, "C*": 12}, "sunlight_absorbed_by_an_opaque_piece_percent": 37, "daylight_through_a_10_nm_film_percent": 45, "width_of_hyperbolic_range_eV": 0.0, "absorption_of_a_small_sphere_in_water_um2_per_um3": {"400 to 700 nm": 42, "700 to 1350 nm": 5.0}, "mean_interband_ε2_from_800_to_2500_nm": 35}, "structure": {"cell": {"a": 12.288, "b": 3.695, "c": 9.003, "beta": 119.58}, "sites": [["Y", "2a", 0, 0, 0], ["Sc", "4i", 0.2073, 0, 0.8003], ["Sc", "4i", 0.4008, 0, 0.6024], ["S", "4i", 0.2038, 0, 0.3115], ["S", "4i", 0.3945, 0, 0.1094]], "relaxed_in": "r²SCAN", "starting_structure": "a calculated one from the Alexandria database"}, "ground_state": {"method": "r²SCAN", "program": "dft", "energy_above_hull_meV_per_atom": 39, "magnetic_order": "none"}, "notes_on_the_results": {"notes": ["The free electrons' plasma energy is 3.04 eV (3.5 along b, 3.0 at 23° from a and 2.6 at 52° from c). The plasmon is given for light polarised in the direction in which the crystal conducts best. That polarisation's ε₁ first rises through zero at 3.25 eV, but with an ε₂ of 3.3 that is too damped to count as a plasmon. With such a loss a zero counts only if its width is under a fifth of its energy, and this one's width is 1.97 eV. The lowest zero that is sharp, or has little loss, is the plasmon at 18.35 eV.", "Up to 8 eV, the mean ε₂ of the transitions between bands has a local peak of 6.3 at 6.7 eV. For light polarised in the direction in which the crystal conducts best, the ε₂ of the transitions between bands is already over 1 at 0.3 eV, the lowest energy that is looked at, so no onset is given. A clear window, in which it stays under 1 just above the plasmon, is looked for only where the plasmon lies under 5 eV.", "Between 0.5 and 5 eV, a small sphere of it in water absorbs with its most prominent peak at 2.80 eV, where its cross-section for each volume is 75 μm² per μm³ and ε is −3.0 + 3.5i for the polarisation that absorbs most. The sphere's plasmon needs ε₁ near −3.5 and a small ε₂.", "From 0.54 eV to 1.23 eV, ε₁ is negative for one polarisation and positive for another, and that is the widest of several such stretches. But to count as hyperbolic it has to be larger in size than ε₂ in both, and no such range is 0.05 eV wide. Within that stretch it comes nearest at 1.04 eV, where ε is −10 + 36i at 19° from c and 7.9 + 36i at 48° from a."]}, "run_times": {"this_property": ["r²SCAN single point with independent-particle optics (9 atoms, 400 k-points, 118 bands, k·p interpolation between the k-points): 49 s on 16 vCPUs (AMD EPYC)."]}}